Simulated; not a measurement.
{"formula": "As2Se2S", "space_group": "R3m", "property": "Seebeck coefficient against doping and temperature", "of": {"carriers": "holes"}, "method": {"name": "Boltzmann equation at a constant relaxation time, on HSE06's bands with spin–orbit coupling, as our own script fitted them to its levels and r²SCAN's", "program": "The DFT code and BoltzTraP2 26.3.1", "known_error": "In our tests on 16 doped crystals with gaps under 1 eV in r²SCAN, it missed 66 measured coefficients by 20 μV/K in the median, and nine in ten by under 70. Our checks add no k-points between the lines that a note describes, so a value can occasionally be off by several times what they show, above all where many bands cross near an edge, as in a supercell."}, "notes": ["Each mass is that of one parabolic band with as many holes and the same conductivity or Seebeck coefficient. Those are of the holes alone, and count the undoped crystal's own among them.", "The values without an axis are for grains of all orientations side by side.", "While one sign of carrier conducts, the coefficient depends on how the relaxation time changes with energy, and not on its length. The second set of values has scattering in proportion to the density of states, which in doped crystals missed measurements by more, nearly always falling short, and sometimes had the wrong sign.", "The highest power factor is sought among the dopings of 10¹⁷ to 10²¹ per cm³ that give the coefficient the carriers' own sign, and leave the Fermi level within 0.5 eV of the gap.", "Doping only moves the Fermi level in the static crystal's bands, which is crude at 10²¹ per cm³. Phonon drag and polarons are left out, and whether the crystal can be so doped or so heated isn't calculated."], "caution": "Some of these results are doubtful; see the notes after them.", "structure": {"cell": {"a": 3.719, "c": 27.732}, "sites": [["As", "3a", 0, 0, 0], ["As", "3a", 0, 0, 0.2053], ["Se", "3a", 0, 0, 0.3865], ["Se", "3a", 0, 0, 0.602], ["S", "3a", 0, 0, 0.8248]], "relaxed_in": "r²SCAN+rVV10", "starting_structure": "a calculated one from the Open Quantum Materials Database"}, "values": {"net_doping_per_cm3": [1e+18, 1e+19, 1e+20, 1e+21], "seebeck_coefficient_microvolt_per_K": {"300 K": [592, 396, 212, 70], "600 K": [690, 492, 297, 119], "900 K": [492, 537, 343, 156]}, "seebeck_coefficient_with_scattering_by_density_of_states_microvolt_per_K": {"300 K": [508, 312, 137, 44], "600 K": [623, 427, 237, 89], "900 K": [-82, 469, 295, 124]}, "seebeck_coefficient_by_axis_microvolt_per_K": {"a": {"300 K": [600, 403, 220, 76], "600 K": [700, 502, 307, 127], "900 K": [445, 546, 353, 165]}, "c": {"300 K": [578, 382, 198, 56], "600 K": [670, 472, 277, 98], "900 K": [629, 514, 318, 129]}}, "conductivity_over_relaxation_time_1e18_per_ohm_m_s": {"300 K": [0.055, 0.54, 5.2, 42], "600 K": [0.045, 0.45, 4.5, 38], "900 K": [0.052, 0.4, 3.9, 35]}, "conductivity_over_relaxation_time_by_axis_1e18_per_ohm_m_s": {"a": {"300 K": [0.052, 0.52, 5.1, 44], "600 K": [0.047, 0.46, 4.6, 42], "900 K": [0.058, 0.43, 4.2, 39]}, "c": {"300 K": [0.06, 0.59, 5.5, 37], "600 K": [0.043, 0.43, 4.2, 32], "900 K": [0.04, 0.34, 3.3, 27]}}, "undoped_seebeck_coefficient_microvolt_per_K": {"600 K": -243, "900 K": -172}, "undoped_seebeck_coefficient_with_scattering_by_density_of_states_microvolt_per_K": {"600 K": -744, "900 K": -482}, "undoped_seebeck_coefficient_by_axis_microvolt_per_K": {"a": {"600 K": -382, "900 K": -252}, "c": {"600 K": 537, "900 K": 272}}, "undoped_conductivity_over_relaxation_time_1e18_per_ohm_m_s": {"600 K": 0.00085, "900 K": 0.039}, "undoped_conductivity_over_relaxation_time_by_axis_1e18_per_ohm_m_s": {"a": {"600 K": 0.0011, "900 K": 0.05}, "c": {"600 K": 0.00038, "900 K": 0.018}}, "undoped_carriers_of_each_sign_per_cm3": {"600 K": 6500000000000000.0, "900 K": 3.5e+17}, "fermi_level_below_the_valence_band_top_eV": {"300 K": [-0.11, -0.05, 0.02, 0.14], "600 K": [-0.28, -0.16, -0.04, 0.12], "900 K": [-0.47, -0.3, -0.12, 0.1]}, "conductivity_mass_in_electron_masses": {"300 K": [0.52, 0.52, 0.54, 0.67], "600 K": [0.62, 0.62, 0.63, 0.73], "900 K": [0.71, 0.71, 0.72, 0.8]}, "seebeck_mass_in_electron_masses": {"300 K": [2.1, 2.2, 2.3, 2.4], "600 K": [2.3, 2.3, 2.3, 2.2], "900 K": [2.2, 2.2, 2.2, 2.1]}, "highest_power_factor_over_relaxation_time_1e10_W_per_m_K2_s": {"300 K": 28, "600 K": 60, "900 K": 86}, "doping_at_that_power_factor_per_cm3": {"300 K": 3e+20, "600 K": 5e+20, "900 K": 8e+20}, "seebeck_coefficient_at_that_power_factor_microvolt_per_K": {"300 K": 139, "600 K": 164, "900 K": 170}, "gap_of_these_bands_eV": 0.97}, "ground_state": {"method": "r²SCAN+rVV10", "program": "dft", "energy_above_hull_meV_per_atom": 79, "magnetic_order": "none"}, "notes_on_the_results": {"notes": ["The bands are r²SCAN's, corrected by a fit to HSE06's own levels at 56 k-points. Near the edges the fit misses a point that is left out of it by about 6 meV, on average.", "The bands have a gap of 0.97 eV, against a gap of 0.72 eV in r²SCAN with spin–orbit coupling.", "Within 0.3 eV of their top, the valence bands have maxima at a point near k = (0.18, 0, 1.45) (6 valleys, in one spin–orbit branch) and at a point near k = (0.17, 0, 1.45) (6 valleys, in one spin–orbit branch, 0.04 eV lower). Here k is in the reciprocal axes of the conventional cell. Valleys with a barrier of under 15 meV between them count as one. Where the coupling parts the spins, a valley that is named for a point may lie beside it. Where two bands cross, the interpolation can make the crossing look like a valley.", "The sums count the calculated bands' states within 1.2 eV of the band edges, with BoltzTraP2's limit on the Fermi function's argument (fd._FD_XMAX) set to 60. For the second set, our script finds the mean squared velocity at each energy in bins of 0.005 meV, on up to eight randomly shifted k-meshes.", "BoltzTraP2 interpolated the bands from 1,118 k-points that symmetry leaves distinct, and misses further points near the edges by about 1 meV. The crystal's lattice planes lie up to 9.2 Å apart, so each k-point near a band edge was put on a line of 12 across the zone, at right angles to those planes. As a check, the sums were repeated with lines of half as many, and with a Fourier series that is smoother from one line to the next, each time with other random shifts. That changes the given tables of Seebeck coefficients and conductivities by 1% or less, with a coefficient's size taken as at least 86 μV/K and at most 500.", "The undoped crystal's own electrons and holes change the coefficient by 10 μV/K or more up to 10¹⁸ per cm³ at 900 K, and the second set's often at heavier doping and lower temperature too. Those values hang on the gap, and on giving electrons and holes the same relaxation time.", "The undoped values hang on the gap, and the coefficient above all on the assumption that electrons and holes have the same relaxation time. At 600 K they hold only for a perfect crystal, since a real one's defects can outnumber so few carriers. At 300 K so few carriers cross the gap that they aren't given.", "The remaining notes are on the crystal's structure and ground state.", "Another structure of this formula, one from our own calculations in space group P1, lies 77 meV per atom below the crystal.", "At its size, the gap in r²SCAN+rVV10 is typically 20 to 40% too narrow, by our tests, and can be under half the real one."]}, "run_times": {"this_property": ["r²SCAN single point, 2 runs (5 atoms): 5 s (100 k-points) and 8 s (432 k-points) on 4 vCPUs (AMD EPYC).", "r²SCAN single point with band energies, 5 runs (5 atoms, 338 k-points): from 8 s (bands at 12 k-points) to 14 s (bands at 127 k-points) on 4 vCPUs (AMD EPYC), summing to 54 s.", "r²SCAN+SOC single point with band energies, 4 runs (5 atoms, 200 k-points): from 21 s (bands at 49 k-points) to 36 s (bands at 131 k-points) on 16 vCPUs (Intel Xeon), summing to 1.7 min.", "r²SCAN+SOC single point with band energies, 3 runs (5 atoms, 200 k-points): from 22 s (bands at 13 k-points) to 24 s (bands at 17 k-points) on 4 vCPUs (Intel Xeon), summing to 70 s.", "Gaussian-process model of a hybrid's correction to the bands, 3 runs: 2 s each on 4 vCPUs (Intel Xeon), summing to 6 s.", "HSE06+SOC single point with band energies, 2 runs (5 atoms, 50 k-points, light settings): 2.2 min (bands at 26 k-points) and 2.3 min (bands at 20 k-points) on 16 vCPUs (Intel Xeon).", "r²SCAN+SOC single point with band energies, 4 runs (5 atoms, 200 k-points): from 42 s (bands at 166 k-points) to 55 s (bands at 165 k-points) on 16 vCPUs (Intel Xeon), summing to 3.2 min.", "BoltzTraP2, band interpolation and Boltzmann transport, 3 runs (5 atoms, 12 bands): from 39 s to 99 s (both of those: 1,118 irreducible k-points) on 4 vCPUs (AMD EPYC), summing to 3.6 min.", "BoltzTraP2, band interpolation and search for valleys (5 atoms, 12 bands, 463 irreducible k-points): 42 s on 4 vCPUs (AMD EPYC).", "Together these used 3.0 vCPU-hours."]}}